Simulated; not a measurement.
{"formula": "FeCo4", "space_group": "R-3m", "property": "electric field gradients and quadrupole couplings", "method": {"name": "r²SCAN", "program": "dft", "known_error": "In our tests on 74 crystals, none a known magnet or with a U, 83 quadrupole couplings lay typically 10% from the measured ones, but small ones can be far off, and in four salts with nearly degenerate d orbitals Fe's Mössbauer splittings were mostly 1.6 to 3 times too large."}, "notes": ["The gradients are for atoms at rest. Vzz is the tensor's principal value of largest size. A coupling is the size of eQVzz/h, for the isotope's tabulated quadrupole moment Q (Stone, IAEA, INDC(NDS)-0833, 2021). A site's number counts its element's sites in the structure's order.", "The gradients are those of the magnetic state, whose order, uneven filling of the orbitals or slight distortion can give a site a gradient or an asymmetry that the structure's symmetry forbids. Where it makes a site's atoms differ, the largest is given. An NQR line leaves out the hyperfine field of that order, which would split it.", "The remaining notes are on the crystal's structure and ground state.", "r²SCAN puts the magnetic metals Cr, Fe and Co too low in energy beside many of their compounds, so one that has been made can seem unstable, most of all where that element is among its competing phases.", "r²SCAN can give a metal moments that are too large, or that the real one lacks, and can choose the wrong order."], "caution": "Some of these results are doubtful; see the notes after them.", "values": {"sites": {"Fe": {"Vzz_1e21_V_per_m2": -0.88, "asymmetry": 0.0}, "Co1": {"Vzz_1e21_V_per_m2": -1.13, "asymmetry": 0.0, "Vzz_axis": "along c (along its bonds to Co and Fe)", "isotope": "59Co", "quadrupole_coupling_size_MHz": 11.4, "highest_NQR_line_MHz": 2.45}, "Co2": {"Vzz_1e21_V_per_m2": 0.94, "asymmetry": 0.0, "Vzz_axis": "along c (towards a neighbouring Co)", "isotope": "59Co", "quadrupole_coupling_size_MHz": 9.55, "highest_NQR_line_MHz": 2.05}}}, "structure": {"cell": {"a": 3.981, "c": 12.191}, "sites": [["Fe", "3a", 0, 0, 0], ["Co", "6c", 0, 0, 0.1979], ["Co", "6c", 0, 0, 0.4003]], "relaxed_in": "r²SCAN", "starting_structure": "a calculated one from the Alexandria database"}, "ground_state": {"method": "r²SCAN", "program": "dft", "energy_above_hull_meV_per_atom": 9, "magnetic_order": "ferromagnetic"}, "notes_on_the_results": {"notes": ["By Löwdin's projections, Co1's d orbitals hold 7.71 electrons, and dxy + dx²−y² − (dxz + dyz)/2 − dz² is −0.04, with z along the axis of Vzz; Co2's d orbitals hold 7.75 electrons, and dxy + dx²−y² − (dxz + dyz)/2 − dz² is +0.03, with z along the axis of Vzz. These counts move charge from anions to cations, so they compare only between sites with like neighbours, and to about 0.03 electron. A positive imbalance makes Vzz more positive, but uneven p orbitals, which aren't counted, often outweigh it.", "At Fe, a coarser mesh of k-points may change the gradient by up to a quarter, or by 0.04 × 10²¹ V/m² where it is small."]}, "run_times": {"this_property": ["r²SCAN single point with electric field gradients, 2 runs (5 atoms, spin-polarised): 30 s (8,192 k-points) and 32 s (3,584 k-points) on 16 vCPUs (AMD EPYC).", "r²SCAN single point (5 atoms, 1,600 k-points, spin-polarised): 51 s on 4 vCPUs (AMD EPYC).", "Together these used 20 vCPU-minutes."]}}